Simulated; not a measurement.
{"formula": "SrLaAuTe2S", "space_group": "Cmcm", "property": "band gap", "method": {"name": "HSE06, without phonons or spin–orbit coupling, but for the values that name the coupling", "program": "dft", "known_error": "In our tests on 150 semiconductors to which it gave 1 to 4 eV, HSE06 missed the measured gap by 0.3 eV on average, and was up to about 1 eV too narrow in ionic ones."}, "notes": ["The change that spin–orbit coupling makes to the gap is from HSE06 made self-consistent with it.", "In our tests on 16 gaps under 4 eV, HSE06 with the coupling was 0.2 eV narrower than measured on average, and it can be 1 eV narrower in an ionic crystal."], "structure": {"cell": {"a": 4.384, "b": 14.563, "c": 10.844}, "sites": [["Sr", "4c", 0, 0.2769, 0.25], ["La", "4a", 0, 0, 0], ["Au", "4c", 0, 0.5228, 0.25], ["Te", "8f", 0, 0.346, 0.5662], ["S", "4c", 0, 0.923, 0.25]], "relaxed_in": "r²SCAN+rVV10", "starting_structure": "a calculated one from the Open Quantum Materials Database"}, "values": {"band_gap_eV": 1.43, "gap_type": "direct", "valence_top_at": "Γ", "conduction_bottom_at": "Γ", "least_direct_gap_eV": 1.43, "band_gap_with_spin_orbit_eV": 1.29, "least_direct_gap_with_spin_orbit_eV": 1.29}, "ground_state": {"method": "r²SCAN+rVV10", "program": "dft", "energy_above_hull_meV_per_atom": 98, "band_gap_eV": 1.04, "band_gap_with_spin_orbit_eV": 0.93, "magnetic_order": "none"}, "run_times": {"this_property": ["HSE06 single point with band energies (12 atoms, 48 k-points, bands at 1 k-point): 24 s on 16 vCPUs (AMD EPYC).", "HSE06 single point (12 atoms, 12 k-points): 14 s on 16 vCPUs (AMD EPYC).", "HSE06+SOC single point (12 atoms, 12 k-points): 62 s on 16 vCPUs (AMD EPYC).", "Together these used 27 vCPU-minutes."]}}